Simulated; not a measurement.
{"series": "The resistivity of foreign atoms on the Hf site of HfSi2", "what_changes": "the foreign element", "about": "These values are gathered from the members' own records, and the series may have further members that aren't given here. A pair of members is compared in the methods that have both. The methods disagree on it if two put it in opposite orders, each by more than any stated margin, and it's otherwise too close to tell if one is within that margin. Signs are counted likewise. A percentage is null where the mean size is within the margin. Agreement between methods doesn't show that they're right.", "quantities": [{"quantity": "the added resistivity in the dilute limit, in µΩ·cm per at.%, as a mean over directions", "methods_and_checks": ["The cold residual resistivity of a lone relaxed defect, by plane-wave PAW DFT, with no spin–orbit coupling. This method passed its lab check on elemental metals. The main method differed from the measured residual resistivities of 67 solutes and vacancies, in 12 elemental metals, by 30% on average, where our limit for passing is 35%. The 6 vacancies were off by a factor of 1.6 on average (5 too high), and the 12 solutes in cobalt by a factor of 1.6 on average (11 too low). The worst was a magnetic solute, too low by a factor of 4.9 in r²SCAN, but within a quarter in three other functionals. The main method differed from 6 less certain values, among them Ru's only two, by a factor of 2.3 on average. We found no measurement for Rh, Ir or a compound."], "members": [{"member": "C bound to a vacancy on the Hf site", "r²SCAN": 80.4, "PBEsol": 74.8, "RPBE": 75.1, "LAK": 79.4}, {"member": "N bound to a vacancy on the Hf site", "r²SCAN": 78.2, "PBEsol": 73.2, "RPBE": 72.8, "LAK": 77.5}, {"member": "O bound to a vacancy on the Hf site", "note": "Another form lies within 0.04 eV, and may be the real one.", "r²SCAN": 78.7, "PBEsol": 74.1, "RPBE": 71.4, "LAK": 77.9}, {"member": "Cl bound to a vacancy on the Hf site", "note": "In r²SCAN it's only metastable, since the same atoms are 0.28 eV lower as a pair: Cl on one of Si's sites, near Si on the Hf site.", "r²SCAN": 83.4, "PBEsol": 77.4, "RPBE": 75.9, "LAK": 80.8}], "agreement": {"margin": 0.1, "all methods": {"on_each_member's_sign": {"agree": 4, "disagree": 0}, "on_each_pair's_order": {"agree": 5, "disagree": 1}}, "PBEsol against r²SCAN": {"on_each_member's_sign": {"agree": 4, "disagree": 0}, "on_each_pair's_order": {"agree": 6, "disagree": 0}, "mean_difference": -5.3, "mean_absolute_difference_as_percent_of_the_mean_size": 6.6, "mean_absolute_difference_in_changes_between_members_as_percent_of_their_mean_size": 27.7}, "RPBE against r²SCAN": {"on_each_member's_sign": {"agree": 4, "disagree": 0}, "on_each_pair's_order": {"agree": 5, "disagree": 1}, "mean_difference": -6.38, "mean_absolute_difference_as_percent_of_the_mean_size": 8.0, "mean_absolute_difference_in_changes_between_members_as_percent_of_their_mean_size": 49.1}, "LAK against r²SCAN": {"on_each_member's_sign": {"agree": 4, "disagree": 0}, "on_each_pair's_order": {"agree": 6, "disagree": 0}, "mean_difference": -1.28, "mean_absolute_difference_as_percent_of_the_mean_size": 1.6, "mean_absolute_difference_in_changes_between_members_as_percent_of_their_mean_size": 34.1}}}]}